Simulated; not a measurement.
{"formula": "Sn4Sb3", "space_group": "R-3m", "property": "optical response and colour of a metal", "method": {"name": "r²SCAN+rVV10", "program": "dft", "known_error": "In our tests on 21 metals, its reflectance near 633 nm missed the measured one by 4 percentage points in the median, but by 19 to 28 in copper, TiN and AuAl₂, and in an earlier test by 38 in VN."}, "notes": ["The spectrum is that of independent particles, without local fields or spin–orbit coupling. The free electrons' damping isn't calculated, but taken as 0.1 eV. The transitions between bands are smeared by 0.1 eV, and their lifetimes, which would smooth peaks and dips, are left out.", "A reflectance is a flat surface's at normal incidence, and the colour is that of its mirror reflection in daylight. They and ε are means over polarisations. The film is free-standing and has that mean ε, and the sunlight is AM1.5G. The sphere is far smaller than the wavelength, and a value for a range is a mean over photon energy.", "The lowest plasmon is taken as the first energy at which ε₁ rises through zero with an ε₂ under 2, or under 5 if that zero is sharp. The strongest peak of energy loss can lie far higher. Over 8 eV ε₁ often grazes zero, so the plasmon can be many eV wide, and another zero could have counted. Its energy hasn't been tested against measurement."], "structure": {"cell": {"a": 4.333, "c": 37.492}, "sites": [["Sn", "6c", 0, 0, 0.1394], ["Sn", "6c", 0, 0, 0.2875], ["Sb", "3a", 0, 0, 0], ["Sb", "6c", 0, 0, 0.4307]], "relaxed_in": "r²SCAN+rVV10", "starting_structure": "a calculated one from the Alexandria database"}, "values": {"unscreened_plasma_energy_of_free_electrons_eV": 5.91, "least_unscreened_plasma_energy_over_polarisations_eV": 4.51, "polarisation_of_plasmon_and_onset": "across c", "lowest_plasmon_eV": 14.54, "interband_onset_eV": null, "reflectance_percent": {"450 nm": 85, "550 nm": 84, "633 nm": 82, "650 nm": 82}, "permittivity_at_633_nm": {"ε1": -36, "ε2": 30}, "interband_ε2": {"0.5 eV": 42, "0.75 eV": 88, "1 eV": 154, "1.25 eV": 92, "1.5 eV": 55, "2 eV": 28, "3 eV": 6.0, "5 eV": 4.6}, "plasmonic_quality_−ε1/ε2_at_633_nm": 1.2, "colour_CIELAB": {"L*": 94, "a*": -1, "b*": -1, "C*": 1}, "sunlight_absorbed_by_an_opaque_piece_percent": 18, "daylight_through_a_10_nm_film_percent": 12, "width_of_hyperbolic_range_eV": 0.0, "absorption_of_a_small_sphere_in_water_um2_per_um3": {"400 to 700 nm": 5.5, "700 to 1350 nm": 1.4}, "mean_interband_ε2_from_800_to_2500_nm": 92}, "ground_state": {"method": "r²SCAN+rVV10", "program": "dft", "energy_above_hull_meV_per_atom": 6, "magnetic_order": "none"}, "notes_on_the_results": {"notes": ["The free electrons' plasma energy is 5.91 eV (6.5 across c and 4.5 along c). The plasmon is given for light polarised across c, where the crystal conducts best. That polarisation's ε₁ first rises through zero at 0.65 eV, but with an ε₂ of 74 that is too damped to count as a plasmon. The lowest zero that is sharp, or has little loss, is the plasmon at 14.54 eV.", "Up to 8 eV, the mean ε₂ of the transitions between bands has local peaks of 154 at 1.0 eV and 6.9 at 5.7 eV. For light polarised across c, the ε₂ of the transitions between bands is already over 1 at 0.3 eV, the lowest energy that is looked at, so no onset is given. A clear window, in which it stays under 1 just above the plasmon, is looked for only where the plasmon lies under 5 eV.", "Between 0.5 and 5 eV, a small sphere of it in water absorbs with its most prominent peak at 4.53 eV, where its cross-section for each volume is 282 μm² per μm³ and ε is −3.5 + 1.7i. The sphere's plasmon needs ε₁ near −3.5 and a small ε₂.", "From 0.45 eV to 0.65 eV, ε₁ is negative for one polarisation and positive for another, and that is the widest of several such stretches. But to count as hyperbolic it has to be larger in size than ε₂ in both, and no such range is 0.05 eV wide. Within that stretch it comes nearest at 0.54 eV, where ε is −50 + 69i across c and 42 + 63i along c."]}, "run_times": {"this_property": ["r²SCAN+rVV10 single point with independent-particle optics (7 atoms, 392 k-points, 108 bands, k·p interpolation between the k-points): 1.8 min on 4 vCPUs (AMD EPYC)."]}}